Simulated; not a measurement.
{"formula": "V2CoIr2CuAl2", "space_group": "P-4m2", "property": "orbital make-up of the electronic states", "method": {"name": "r²SCAN, with Löwdin's projections of the states", "program": "our DFT code", "known_error": "In our tests on 61 crystals, our DFT code and VASP agreed within 0.05 eV on a centre and 1 point on a share nine times in ten, but another choice of orbitals often changes a share by 10 to 60% of itself, and typically moves a centre by 0.1 eV, or by 0.3 for an early metal's d and 0.7 for a metal's p."}, "notes": ["Our DFT code projects the states on free atoms' orbitals, made orthogonal by Löwdin's method, and our own script averages over energy, so counts and shares are approximate.", "A shell's centre is the mean energy of the middle 80% of its filled states, over all its element's atoms, and its marks are the means around their 10% and 90% points. Its count includes its share of the bonds, so a formally empty shell has one too.", "Energies are from the Fermi level, and states are counted down to −12 eV, or −17 for V 3d and Al 3p. A shell may have gaps between its marks, so its centre is a mean and needn't be a level. Weight in a distant band can pull a mark far out, and the centre too.", "Densities of states are of both spins, and are converged to about 5%, except beside narrow peaks and in dips. Those at the Fermi level are averaged over about 0.1 eV, so beside a steep edge they take in its tail.", "The rest of the states lies in shells that aren't named, such as most elements' outer s, or in no orbital, as between the atoms. Most metals' empty p shells aren't projected on, so their neighbours' counts and shares take in part of that weight.", "These states are calculated without spin–orbit coupling, which would split Ir 5d.", "The remaining notes are on the crystal's structure and ground state.", "r²SCAN puts the magnetic metals Cr, Fe and Co too low in energy beside many of their compounds, so one that has been made can seem unstable, most of all where that element is among its competing phases.", "r²SCAN can give a metal moments that are too large, or that the real one lacks, and can choose the wrong order."], "structure": {"cell": {"a": 4.198, "c": 5.951}, "sites": [["V", "2g", 0, 0.5, 0.2459], ["Co", "1a", 0, 0, 0], ["Ir", "1b", 0.5, 0.5, 0], ["Ir", "1d", 0, 0, 0.5], ["Cu", "1c", 0.5, 0.5, 0.5], ["Al", "2g", 0, 0.5, 0.7498]], "relaxed_in": "r²SCAN", "starting_structure": "a calculated one from the Open Quantum Materials Database"}, "values": {"filled_shells": {"V 3d": {"electrons_per_atom": 3.9, "centre_eV": -2.5, "lower_mark_eV": -5.5, "upper_mark_eV": -0.4}, "Co 3d": {"electrons_per_atom": 7.8, "centre_eV": -2.55, "lower_mark_eV": -4.6, "upper_mark_eV": -1.1}, "Ir 5d": {"electrons_per_atom": 8.0, "centre_eV": -3.95, "lower_mark_eV": -5.8, "upper_mark_eV": -1.9}, "Cu 3d": {"electrons_per_atom": 9.7, "centre_eV": -3.51, "lower_mark_eV": -4.8, "upper_mark_eV": -2.0}, "Al 3p": {"electrons_per_atom": 2.6, "centre_eV": -4.22, "lower_mark_eV": -7.1, "upper_mark_eV": -1.0}}, "states_at_the_fermi_level_per_eV_per_atom": 0.28, "mean_states_per_eV_per_atom_in_ranges_from_the_fermi_level": {"−1.5 to 0 eV": 0.59, "−0.3 to 0 eV": 0.35, "0 to 0.3 eV": 0.33, "0 to 1.5 eV": 1.04}, "shares_at_the_fermi_level_percent": {"V 3d": 61, "Ir 5d": 10, "Co 3d": 9, "Al 3p": 8, "Cu 3d": 6, "the rest": 5}, "states_at_the_fermi_level_per_eV_per_atom_of_its_element": {"V 3d": 0.68, "Co 3d": 0.21, "Ir 5d": 0.11, "Cu 3d": 0.14, "Al 3p": 0.089}}, "ground_state": {"method": "r²SCAN", "program": "our DFT code", "energy_above_hull_meV_per_atom": 55, "magnetic_order": "ferromagnetic"}, "notes_on_the_results": {"notes": ["Within 1.5 eV of the Fermi level the density of states, per eV and atom and averaged over about 0.1 eV, is highest (1.63) at +0.90 eV. Within 1.5 eV of the Fermi level it is lowest (0.26) at +0.05 eV."]}, "run_times": {"this_property": ["Our DFT code, r²SCAN single point with density of states (8 atoms, 486 k-points, 2,816-point k-mesh for the density of states, spin-polarised): 47 s on 16 vCPUs (AMD EPYC)."]}}